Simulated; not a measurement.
{"formula": "Cu2CoSiS4", "space_group": "I-42m", "property": "barrier to an ion's migration", "of": {"ion": "Cu", "charge": 1, "mechanism": "interstitial", "path": "the easiest"}, "method": {"name": "HSE06 in a supercell, on paths from nudged elastic bands in the learned potential PET-OMat", "program": "The DFT code, with UPET 0.3.1 and ASE 3.30 for the paths", "known_error": "In our tests on 21 barriers of charged defects in insulators, nearly all of them vacancies, HSE06 missed the measured one by 0.16 eV on average and was too low in 17, where r²SCAN missed by 0.13 eV; none of those tests was on a magnet."}, "notes": ["The barrier is the least energy, above the lowest form of one isolated interstitial, at which the hops that were found join into an endless path. The energy to make the interstitial, its binding to other defects, and zero-point motion are left out.", "The supercell has 64 atoms and repeats every 10.4 Å, with the crystal's lattice held. The interstitial is made by adding Cu⁺, against a uniform background charge, so no polaron goes with it. The lattice is r²SCAN's, and HSE06's own could give another barrier. The potential has no notion of charge, so its own energies may be those of another charge.", "The potential's own figures, the hops' lengths and the size corrections come from structures that the learned potential PET-OMat relaxed and DFT didn't. The potential was trained on PBE, and has no notion of charge.", "Each energy has its own size correction, for the strain between the defect and its periodic copies, which the potential finds in a cell of 320 atoms.", "HSE06 samples the supercell's whole zone with a mesh of 9 k-points.", "The limiting hop is that of DFT's path, and needn't be the one that sets the potential's own barrier.", "PET-OMat takes no spins as input, and learned mostly from parallel ones.", "The search follows a limited number of forms and hops, and can miss a lower path.", "Fixed settings of the search for hops, unless a run says otherwise: BFGS relaxes the defect's forms to 0.015 eV/Å or for 150 steps, whichever comes first. Each hop is first relaxed halfway along, in up to 5 of the roomiest ways past the atoms in between. Only hops that may bear on a barrier, and a few more, get a band, by one of those ways. Another way gets one only if its middle lies below that band's top, so a lower way can be missed. A band starts with 5 to 9 images between its ends, and has springs of 1 eV/Å² and the improved tangent. FIRE moves it to 0.3 eV/Å or for 25 steps, and then, with its top image climbing and looser limits for the others, to 0.04 eV/Å or for 80 steps. A band that passes a resting place is split there. A top image that hasn't settled is then moved on its own, by BFGS. A hop is given up if its ends relax to other places, if over 0.12 eV/Å is left on its top image, or if an atom jumps over 2.2 Å between images. In a larger cell BFGS relaxes each form and saddle to 0.01 eV/Å or for 110 steps, with a saddle kept from moving along its unstable mode, or along its band if none is found. It counts as lost there if its fastest atom's distance to one of its 4 nearest neighbours changes by over 0.3 Å. Any band still running 120 minutes into the search is stopped, and so is any relaxation at 180 minutes.", "Fixed settings of the denser bands in PET-OMat: up to 12 hops that still have no saddle, and may decide the easiest path or the barrier that was asked for, get such bands from two starts, and keep the lower. Those have 7 to 35 images between their ends, whatever number the run has set, and springs of 5 eV/Å². FIRE moves them whole for up to 250 steps, and only then do their top images climb, by BFGS. They are given up 220 minutes into the search, and in this potential the search's other two limits on time are 180 minutes longer than usual.", "Fixed settings of DFT's correction of a hop: it takes up to 10 quasi-Newton steps, which start from the potential's force constants and move no atom over 0.2 Å. They end once the next is predicted to change the energy by under 0.02 eV, or 0.06 after the last that is allowed, and that change is added. A saddle whose first forces reach 0.15 eV/Å (rms) is also tested by a step off it, if any step is left. HSE06 takes its own such steps after the semilocal functional's, from that one's geometry and force constants wherever it has settled the cell.", "The remaining notes are on the crystal's structure and ground state.", "r²SCAN can choose the wrong magnetic order, or give one to a crystal that really has none."], "caution": "The crystal's structure or ground state is in some doubt; see the notes after the results.", "values": {"barrier_eV": 0.29, "path_crosses_the_crystal": "along ⟨110⟩, or along a like direction in a separate row", "hops_calculated_in_DFT": [{"between": "form B and form B", "atoms_move_in_step": false, "atoms_move_by_Å": [1.37, 1.35, 1.35], "saddle_above_the_lowest_form_eV": 0.26}, {"between": "form B and form D", "length_Å": 2.12, "saddle_above_the_lowest_form_eV": 0.29}, {"between": "form B and form D", "atoms_move_in_step": false, "atoms_move_by_Å": [1.4, 1.35, 1.34], "saddle_above_the_lowest_form_eV": 0.29}, {"between": "form D and form D", "atoms_move_by_Å": [1.4, 1.39, 1.25], "saddle_above_the_lowest_form_eV": 0.3}, {"between": "form B and form D", "atoms_move_in_step": false, "atoms_move_by_Å": [1.47, 1.39, 1.38], "saddle_above_the_lowest_form_eV": 0.3}, {"between": "form B and form B", "atoms_move_in_step": false, "atoms_move_by_Å": [1.47, 1.46, 1.35], "saddle_above_the_lowest_form_eV": 0.3}, {"between": "form A and form B", "atoms_move_by_Å": [2.05, 1.35], "saddle_above_the_lowest_form_eV": 0.3}, {"between": "form B and form D", "length_Å": 2.28, "saddle_above_the_lowest_form_eV": 0.3}, {"between": "form B and form B", "atoms_move_in_step": false, "atoms_move_by_Å": [1.5, 1.47, 1.47], "saddle_above_the_lowest_form_eV": 0.3}, {"between": "form A and form B", "atoms_move_by_Å": [2.15, 1.47], "saddle_above_the_lowest_form_eV": 0.34}], "energy_above_the_lowest_form_eV": {"form A": 0.0, "form C": 0.12, "form B": 0.22, "form D": 0.27}, "neighbours_of_the_ion_that_moves_farthest": {"at_the_limiting_saddle": "3 S at 2.15 to 2.30 Å, 1 more S at 3.08 Å and 1 Co at 3.11 Å", "nearest_other_atom_there": "Cu at 2.37 Å", "nearest_S_there_had_they_not_moved": "2.00 to 2.26 Å"}, "size_correction_in_the_barrier_eV": 0.01, "by_the_learned_potential_alone": {"barrier_eV": 0.23, "energies_along_the_limiting_hop_without_size_correction_eV": [0.12, 0.15, 0.23, 0.27, 0.24, 0.17, 0.13], "limiting_hop_bows_by_Å": 0.6}}, "structure": {"cell": {"a": 5.195, "c": 10.42}, "sites": [["Cu", "4d", 0, 0.5, 0.25], ["Co", "2a", 0, 0, 0], ["Si", "2b", 0, 0, 0.5], ["S", "8i", 0.2376, 0.2376, 0.3785]], "relaxed_in": "r²SCAN", "starting_structure": "a measured one from the Crystallography Open Database"}, "ground_state": {"method": "r²SCAN", "program": "dft", "energy_above_hull_meV_per_atom": 0, "magnetic_order": "antiferromagnetic"}, "notes_on_the_results": {"notes": ["As the potential relaxes it, without DFT, the interstitial can rest in several forms. Form A is at (0.00, 0.50, 0.00), with 4 S at 2.33 Å, 2 Co at 2.61 Å, 2 Si at 2.71 Å and 2 Cu at 2.60 Å. Form B, which is 0.12 eV higher, is a pair of Cu atoms 2.43 Å apart, in place of one on a site of Cu. Form C, which is 0.13 eV higher, is at (0.00, 0.00, 0.24), with 4 S at 2.33 to 2.39 Å, 1 Co at 2.54 Å, 1 Si at 2.80 Å and 4 Cu at 2.61 Å. Form D, which is 0.14 eV higher, is a pair of Cu atoms 2.44 Å apart, in place of one on a site of Cu.", "For comparison, r²SCAN by the DFT code puts the limiting saddle 0.23 eV above the same form of the interstitial, with the same correction for the cell's size, where HSE06 has 0.29.", "The supercell's net moment is 0.0 μB with the interstitial at rest, and 0.0 at the saddle. Each was started from one pattern of spins, and other states of the spins or orbitals, which weren't searched, could shift the barrier.", "On the interstitial as r²SCAN had relaxed it, HSE06 found forces of 0.30 eV/Å (rms), and took 1 step, which moved atoms by up to 0.04 Å. On the saddle as r²SCAN had relaxed it, HSE06 found forces of 0.31 eV/Å (rms), and took 6 steps, which moved atoms by up to 0.42 Å.", "Of 23 candidate hops, the potential has a finished band for 17. The search dropped 4 of the 23 beforehand, for lying over about 5 eV halfway or for sliding to another resting place. With no correction for the cell's size, it has the limiting hop's top at 0.27 eV. The lowest hops that this calculation left to the potential are one from form B to form B, of 2.26 Å, with its top at 0.28 eV; one from form C to form D, in which 2 atoms move together, by 1.92 and 1.40 Å, at 0.33 eV; one from form C to form B, in which 2 atoms move, but not in step, by 2.11 and 1.35 Å, at 0.33 eV. Those with no finished band include one from form D to form D, in which 2 atoms move, by 2.20 and 2.19 Å, whose roughly relaxed middle lies at 0.59 eV.", "HSE06's barrier was sought only for the easiest path. In the semilocal functional, the easiest path takes 0.22 eV, and joining hops into one network in all three directions takes 0.23 eV, by a calculation that rests partly on structures which only the potential relaxed.", "In the supercell the potential has 0.24 eV for the saddle that limits its own easiest path, and on the same structures, with no atom moved, a second potential, MACE-MPA-0, has 0.26 eV.", "The remaining notes are on the crystal's structure and ground state.", "Without a U, the gap in r²SCAN of a compound with moments on an open d shell can be several times too narrow."]}, "run_times": {"this_property": ["PBEsol+U single point, 2 runs (16 atoms, 15 k-points, spin-polarised): 12 to 13 s each on 4 vCPUs (AMD EPYC).", "PBEsol+U search for the lowest filling of the orbitals (16 atoms, 15 k-points, spin-polarised, light settings): 44 s on 4 vCPUs (AMD EPYC).", "HSE06 single point, 2 runs (16 atoms, 15 k-points, spin-polarised): 22 to 27 s each on 16 vCPUs (AMD EPYC).", "HSE06 single point, 57 runs (65 atoms, 9 k-points, spin-polarised, charged cell): 3.2 to 6.3 min each on 32 vCPUs (AMD EPYC), summing to 4.4 h.", "r²SCAN single point (16 atoms, 15 k-points, spin-polarised): 18 s on 4 vCPUs (AMD EPYC).", "r²SCAN single point, 28 runs (65 atoms, 9 k-points, spin-polarised, charged cell): 32 to 67 s each on 16 vCPUs (AMD EPYC), summing to 23 min.", "The learned potential PET-OMat, relaxations and nudged elastic bands for an interstitial's hops, then single points of the smaller cell in MACE-MPA-0 (65 atoms, at least 17 paths, minima and saddles relaxed again with 321 atoms): 7.9 min on 16 vCPUs (AMD EPYC).", "The learned potential PET-OMat, finite-difference Hessian to precondition DFT's steps, 14 runs (65 atoms): 38 to 57 s each on 4 vCPUs (AMD EPYC), summing to 11 min.", "Together these used 151 vCPU-hours."]}}